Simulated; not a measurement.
{"series": "HfO2 with 2 X on cation sites and 1 anion vacancy, in a cell of 32 formula units, with the dopants in quasi-random arrangement 3, stress-free", "what_changes": "the element X", "about": "These values are gathered from the members' own records, and the series may have further members that aren't given here. A pair of members is compared in the methods that have both. The methods disagree on it if two put it in opposite orders, each by more than any stated margin, and it's otherwise too close to tell if one is within that margin. Signs are counted likewise. A percentage is null where the mean size is within the margin. Agreement between methods doesn't show that they're right.", "quantities": [{"quantity": "the monoclinic (P2₁/c) phase's energy over the polar phase's, in meV per formula unit"}, {"quantity": "the tetragonal (P4₂/nmc) phase's energy over the polar phase's, in meV per formula unit"}, {"quantity": "the polar phase's gap, in eV", "methods_and_checks": ["DFT, from structures that the learned potential PET-MAD proposed. Each semilocal functional has its own relaxations, and any other method is a single point on those of r²SCAN+rVV10. The gap counts a defect's level. The nearest checks against measurements follow. The HSE06 gap, against a film of Hf0.5Zr0.5O2: 6% too high on 1 value (mark 10%). This met our marks."], "agreement": {"margin": 0.03, "all methods": {"on_each_pair's_order": {"agree": 2, "disagree": 0, "too_close_to_tell": 1}}, "r²SCAN against r²SCAN+rVV10": {"on_each_pair's_order": {"agree": 3, "disagree": 0}, "mean_difference": 0.0667, "mean_absolute_difference_as_percent_of_the_mean_size": 1.6}, "PBEsol against r²SCAN+rVV10": {"on_each_pair's_order": {"agree": 3, "disagree": 0}, "mean_difference": -0.47, "mean_absolute_difference_as_percent_of_the_mean_size": 11.2}, "LDA against r²SCAN+rVV10": {"on_each_pair's_order": {"agree": 2, "disagree": 0, "too_close_to_tell": 1}, "mean_difference": -0.51, "mean_absolute_difference_as_percent_of_the_mean_size": 12.2}, "HSE06 against r²SCAN+rVV10": {"on_each_pair's_order": {"agree": 3, "disagree": 0}, "mean_difference": 1.12, "mean_absolute_difference_as_percent_of_the_mean_size": 26.8}}}, {"quantity": "the barrier to uniform reversal by the tetragonal structure, in meV per formula unit"}, {"quantity": "the barrier to uniform reversal across the cation planes, in meV per formula unit"}, {"quantity": "the barrier on the lowest free path found, in meV per formula unit"}, {"quantity": "the polarisation that reverses by the tetragonal structure, in μC/cm²", "methods_and_checks": ["DFT, from structures that the learned potential PET-MAD proposed. Each semilocal functional has its own relaxations, and any other method is a single point on those of r²SCAN+rVV10. The nearest checks against measurements follow, for r²SCAN+rVV10. The polarisation by the tetragonal route, against spontaneous ones inferred from Y-doped HfO2 films: 12% off on 3 values (mark 20%). This met our marks. That polarisation, against √3 times the remanent one of (111) HfO2 films with Ce, Y or Zr: 2.1 times as large on 5 values (mark 20%); the changes are 46% off; 2 of 2 go the right way. This missed our marks. A remanent value counts only the part of a film that is polar and switches."], "agreement": {"margin": 0.3, "all methods": {"on_each_pair's_order": {"agree": 2, "disagree": 0, "too_close_to_tell": 1}}, "r²SCAN against r²SCAN+rVV10": {"on_each_pair's_order": {"agree": 3, "disagree": 0}, "mean_difference": -2.2, "mean_absolute_difference_as_percent_of_the_mean_size": 4.6}, "PBEsol against r²SCAN+rVV10": {"on_each_pair's_order": {"agree": 3, "disagree": 0}, "mean_difference": 0.5, "mean_absolute_difference_as_percent_of_the_mean_size": 1.1}, "LDA against r²SCAN+rVV10": {"on_each_pair's_order": {"agree": 2, "disagree": 0, "too_close_to_tell": 1}, "mean_difference": 3.03, "mean_absolute_difference_as_percent_of_the_mean_size": 6.4}}}, {"quantity": "the polarisation that reverses across the cation planes, in μC/cm²", "methods_and_checks": ["DFT, from structures that the learned potential PET-MAD proposed. Each semilocal functional has its own relaxations, and any other method is a single point on those of r²SCAN+rVV10. The nearest checks against measurements follow, for r²SCAN+rVV10. The polarisation by the tetragonal route, against spontaneous ones inferred from Y-doped HfO2 films: 12% off on 3 values (mark 20%). This met our marks. That polarisation, against √3 times the remanent one of (111) HfO2 films with Ce, Y or Zr: 2.1 times as large on 5 values (mark 20%); the changes are 46% off; 2 of 2 go the right way. This missed our marks. A remanent value counts only the part of a film that is polar and switches."], "agreement": {"margin": 0.3, "all methods": {"on_each_pair's_order": {"agree": 2, "disagree": 1}}, "r²SCAN against r²SCAN+rVV10": {"on_each_pair's_order": {"agree": 2, "disagree": 0, "too_close_to_tell": 1}, "mean_difference": 1.37, "mean_absolute_difference_as_percent_of_the_mean_size": 1.9}, "PBEsol against r²SCAN+rVV10": {"on_each_pair's_order": {"agree": 2, "disagree": 0, "too_close_to_tell": 1}, "mean_difference": -0.267, "mean_absolute_difference_as_percent_of_the_mean_size": 0.6}, "LDA against r²SCAN+rVV10": {"on_each_pair's_order": {"agree": 2, "disagree": 0, "too_close_to_tell": 1}, "mean_difference": -0.667, "mean_absolute_difference_as_percent_of_the_mean_size": 0.9}}}]}